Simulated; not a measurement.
{"formula": "LuBiO3", "space_group": "R3c", "property": "Seebeck coefficient against doping and temperature", "of": {"carriers": "holes"}, "method": {"name": "Boltzmann equation at a constant relaxation time, on r²SCAN's bands with spin–orbit coupling", "program": "The DFT code and BoltzTraP2 26.3.1", "known_error": "In our only tests with gaps over 1 eV in r²SCAN, on three oxides and TiCoSb, whose gaps reach 2.2 eV, it fell short of all 14 measured coefficients, typically by a third."}, "notes": ["BoltzTraP2 interpolated the bands from 207 k-points that symmetry leaves distinct, and misses further points near the edges by about 2 meV.", "Each mass is that of one parabolic band with as many holes and the same conductivity or Seebeck coefficient.", "The values without an axis are for grains of all orientations side by side.", "While one sign of carrier conducts, the coefficient depends on how the relaxation time changes with energy, and not on its length. The second set of values has scattering in proportion to the density of states, which in doped crystals missed measurements by more, nearly always falling short, and sometimes had the wrong sign.", "Doping only moves the Fermi level in the static crystal's bands, which is crude at 10²¹ per cm³. Phonon drag and polarons are left out, and whether the crystal can be so doped or so heated isn't calculated.", "The remaining notes are on the crystal's structure and ground state.", "With spin–orbit coupling a gap in r²SCAN is usually too narrow, so it needn't be nearer the real one than the gap without."], "caution": "Some of these results are doubtful; see the notes after them.", "values": {"net_doping_per_cm3": [1e+18, 1e+19, 1e+20, 1e+21], "seebeck_coefficient_microvolt_per_K": {"300 K": [797, 598, 401, 207], "600 K": [846, 648, 449, 250], "900 K": [868, 669, 471, 271]}, "seebeck_coefficient_with_scattering_by_density_of_states_microvolt_per_K": {"300 K": [743, 545, 349, 168], "600 K": [838, 639, 442, 248], "900 K": [880, 681, 483, 286]}, "seebeck_coefficient_by_axis_microvolt_per_K": {"a": {"300 K": [799, 600, 403, 210], "600 K": [848, 650, 451, 252], "900 K": [870, 671, 473, 273]}, "c": {"300 K": [792, 594, 396, 200], "600 K": [841, 643, 444, 245], "900 K": [863, 665, 466, 266]}}, "conductivity_over_relaxation_time_1e18_per_ohm_m_s": {"300 K": [0.0078, 0.078, 0.77, 7.4], "600 K": [0.0059, 0.059, 0.59, 5.6], "900 K": [0.0047, 0.047, 0.47, 4.6]}, "conductivity_over_relaxation_time_by_axis_1e18_per_ohm_m_s": {"a": {"300 K": [0.0083, 0.083, 0.83, 7.9], "600 K": [0.0064, 0.064, 0.63, 6.1], "900 K": [0.0052, 0.052, 0.52, 5.0]}, "c": {"300 K": [0.0068, 0.068, 0.67, 6.4], "600 K": [0.0049, 0.049, 0.49, 4.7], "900 K": [0.0039, 0.039, 0.38, 3.7]}}, "fermi_level_below_the_valence_band_top_eV": {"300 K": [-0.18, -0.12, -0.06, 0.01], "600 K": [-0.41, -0.29, -0.17, -0.05], "900 K": [-0.66, -0.48, -0.3, -0.12]}, "conductivity_mass_in_electron_masses": {"300 K": [3.6, 3.6, 3.6, 3.8], "600 K": [4.8, 4.8, 4.8, 5.0], "900 K": [5.9, 5.9, 6.0, 6.2]}, "seebeck_mass_in_electron_masses": {"300 K": [10, 10, 10, 10], "600 K": [7.7, 7.7, 7.6, 7.3], "900 K": [6.0, 6.0, 6.0, 5.8]}, "highest_power_factor_over_relaxation_time_1e10_W_per_m_K2_s": {"300 K": 32, "600 K": 35, "900 K": 34}, "doping_at_that_power_factor_per_cm3": {"300 K": 1e+21, "600 K": 1e+21, "900 K": 1e+21}, "seebeck_coefficient_at_that_power_factor_microvolt_per_K": {"300 K": 207, "600 K": 250, "900 K": 271}, "gap_of_these_bands_eV": 2.98}, "structure": {"cell": {"a": 5.955, "c": 14.895}, "sites": [["Lu", "6a", 0, 0, 0], ["Bi", "6a", 0, 0, 0.2121], ["O", "18b", 0.0369, 0.4258, 0.2755]], "relaxed_in": "r²SCAN", "starting_structure": "a calculated one from the Materials Project"}, "ground_state": {"method": "r²SCAN", "program": "dft", "energy_above_hull_meV_per_atom": 42, "magnetic_order": "none"}, "notes_on_the_results": {"notes": ["The bands have a gap of 2.98 eV, against a gap of 3.48 eV without spin–orbit coupling.", "Within 0.3 eV of their top, the valence bands have maxima at a point near k = (0.29, 0.06, 0.19) (one valley, in one spin–orbit branch), at the zone-boundary point k = (0, 0, 1.5) (one valley, in one spin–orbit branch, 0.01 eV lower), at a point near k = (0.08, 0, 1.42) (one valley, in one spin–orbit branch, 0.01 eV lower) and at a point near k = (0.31, 0, 0.26) (one valley, in one spin–orbit branch, 0.03 eV lower). Here k is in the reciprocal axes of the conventional cell. Valleys with a barrier of under 15 meV between them count as one. Where the coupling parts the spins, a valley that is named for a point may lie beside it.", "The highest power factor is sought among the dopings of 10¹⁷ to 10²¹ per cm³ that give the coefficient the carriers' own sign, and leave the Fermi level within 0.5 eV of the gap. At 300, 600 and 900 K it is still rising at one of those limits.", "The remaining notes are on the crystal's structure and ground state.", "Another structure of this formula, one built by analogy in space group C2/c, lies 11 meV per atom below the crystal.", "Without spin–orbit coupling, a wide gap in r²SCAN of an oxide of Bi is typically within about 10% of the measured edge of absorption."]}, "run_times": {"this_property": ["r²SCAN+SOC single point with band energies, 3 runs (10 atoms, 4×4×4 k-mesh): from 8 s (bands at 19 k-points) to 45 s (bands at 188 k-points) on 16 vCPUs (AMD EPYC), summing to 64 s.", "BoltzTraP2, band interpolation and Boltzmann transport (10 atoms, 26 bands, 207 irreducible k-points): 12 s on 4 vCPUs (Intel Xeon).", "BoltzTraP2, band interpolation and search for valleys (10 atoms, 26 bands, 207 irreducible k-points): 4 s on 4 vCPUs (Intel Xeon).", "Together these used 18 vCPU-minutes."]}}